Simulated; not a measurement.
{"formula": "CrPuO4(OH)2", "space_group": "P-1", "property": "effective masses", "method": {"name": "r²SCAN without spin–orbit coupling or phonons, as the bare bands' conductivity masses, averaged over each edge's carriers at 300 K", "program": "The DFT code and BoltzTraP2 26.3.1", "known_error": "We have no test on magnets or on f bands, whose masses depend strongly on the functional."}, "notes": ["A carrier's mass is the harmonic mean over directions.", "The distance to the next band is the least at one k-point, among the states within 0.1 eV of the edge.", "A density-of-states mass is that of one band with both spins which would hold as many carriers.", "The moments are held in their order, which a real crystal may have lost at 300 K. Another order, even of nearly the same energy, can halve or double a heavy mass.", "In reality an actinide's 5f bands are much changed by spin–orbit coupling and by correlation, which are left out, so the figures for any edge that is made of them are only a rough guide.", "Coordinates of k are in the reciprocal axes of the conventional cell.", "The remaining notes are on the crystal's structure and ground state.", "A partly filled 5f shell has several states in r²SCAN, and a calculation can end in one that is up to 0.1 eV per atom above the lowest, with another gap and another ranking of the magnetic orders.", "r²SCAN puts the filled 5f levels of plutonium too high and the empty ones too low, so the real gap may be much wider than r²SCAN's, as it was by 1.5 to 2 eV in our tests of three dioxides.", "r²SCAN can choose the wrong magnetic order, or give one to a crystal that really has none."], "caution": "Some of these results are doubtful; see the notes after them.", "values": {"electron_mass_mₑ": 2.7, "electron_masses_by_direction_mₑ": {"at 15° from c": 1.6, "at 15° from a": 2.4, "at 4° from the normal to the ac plane": 19}, "electron_density_of_states_mass_mₑ": 4.8, "effective_density_of_conduction_states_at_300_K_per_cm3": 2.6e+20, "conduction_bottom_at": "zone-boundary point k = (0.5, 0.5, 0.5)", "distance_to_the_next_conduction_band_of_its_spin_eV": 0.07, "distance_to_the_conduction_bottom_of_the_other_spin_eV": 0.53, "hole_mass_mₑ": 1.3, "hole_masses_by_direction_mₑ": {"at 8° from [1−11]": 0.82, "at 11° from [1−1−1]": 1.9, "at 10° from [11−1]": 2.0}, "hole_density_of_states_mass_mₑ": 0.85, "effective_density_of_valence_states_at_300_K_per_cm3": 2e+19, "valence_top_at": "zone-boundary point k = (0, 0.5, 0)", "distance_to_the_next_valence_band_of_its_spin_eV": 0.63, "distance_to_the_valence_top_of_the_other_spin_eV": 1.15}, "structure": {"cell": {"a": 4.89, "b": 5.089, "c": 5.362, "alpha": 63, "beta": 89.74, "gamma": 63.64}, "sites": [["Cr", "1a", 0, 0, 0], ["Pu", "1f", 0.5, 0, 0.5], ["O", "2i", 0.0782, 0.5367, 0.2313], ["O", "2i", 0.254, 0.8658, 0.7512], ["O", "2i", 0.368, 0.8756, 0.2518], ["H", "2i", 0.115, 0.4732, 0.7764]], "relaxed_in": "r²SCAN", "starting_structure": "a calculated one from the Alexandria database"}, "ground_state": {"method": "r²SCAN", "program": "dft", "energy_above_hull_meV_per_atom": 148, "magnetic_order": "ferromagnetic"}, "notes_on_the_results": {"notes": ["The gap of these bands, 0.14 eV, is well under HSE06's, 1.34, so their edges may be other states than the real ones, or have other shapes.", "The real crystal may be a metal, without these band edges.", "The remaining notes are on the crystal's structure and ground state.", "The ground state's moments on plutonium are the spins alone, without the orbital moments that spin–orbit coupling brings. The real moments on plutonium, and their order, may be quite different, or they may vanish."]}, "run_times": {"this_property": ["r²SCAN single point with band energies, 5 runs (10 atoms, 384 k-points, spin-polarised): from 36 s (bands at 282 k-points) to 61 s (bands at 303 k-points) on 16 vCPUs (Intel Xeon), summing to 4.1 min.", "BoltzTraP2, band interpolation and Boltzmann transport (10 atoms, 5 bands, 780 irreducible k-points): 29 s on 4 vCPUs (AMD EPYC).", "Together these used 68 vCPU-minutes."]}}